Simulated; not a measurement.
{"formula": "TaPd4Cu3", "space_group": "I4/mmm", "property": "plasma frequency and Fermi velocity", "method": {"name": "r²SCAN", "program": "The DFT code and BoltzTraP2 26.3.1", "known_error": "In our tests on 28 metals, its plasma frequencies missed the measured ones by 13% in the median and were mostly too high, most of all in the magnets Fe and FeSn, at 1.7 and 2.6 times the measured."}, "notes": ["BoltzTraP2 interpolated the bands from 161 irreducible k-points. The sums over the Fermi surface are at 300 K, without spin–orbit coupling. The plasma frequency is Drude's, unscreened. All electrons are taken to have one mean free path λ, which isn't calculated. Correlations that make electrons heavier are left out."], "structure": {"cell": {"a": 3.927, "c": 14.494}, "sites": [["Ta", "2a", 0, 0, 0], ["Pd", "8g", 0, 0.5, 0.1253], ["Cu", "2b", 0, 0, 0.5], ["Cu", "4e", 0, 0, 0.2541]], "relaxed_in": "r²SCAN", "starting_structure": "a calculated one from the Alexandria database"}, "values": {"plasma_frequency_eV": 3.73, "rms_fermi_velocity_1e5_m_per_s": 4.03, "resistivity_times_mean_free_path_1e-16_ohm_m2": 15.3, "lowest_plasma_frequency_eV": 3.55, "highest_plasma_frequency_eV": 3.81, "resistivity_times_mean_free_path_along_best_axis_1e-16_ohm_m2": 13.3, "resistivity_times_mean_free_path_along_worst_axis_1e-16_ohm_m2": 21.8}, "ground_state": {"method": "r²SCAN", "program": "dft", "energy_above_hull_meV_per_atom": 44, "magnetic_order": "none"}, "notes_on_the_results": {"notes": ["The plasma frequency is 3.81 eV in the ab plane and 3.55 along c, with a root mean square of 3.73. On their own k-mesh, these sums have 0.46 states per eV and atom at the Fermi level.", "The resistivity times λ is 13.3 × 10⁻¹⁶ Ω m² in the ab plane and 21.8 along c, with a harmonic mean of 15.3."]}, "run_times": {"this_property": ["r²SCAN single point with band energies, 2 runs (8 atoms, 400 k-points): 15 s (bands at 87 k-points) and 19 s (bands at 161 k-points) on 4 vCPUs (AMD EPYC).", "r²SCAN single point with band energies (8 atoms, 400 k-points, bands at 320 k-points): 15 s on 16 vCPUs (AMD EPYC).", "BoltzTraP2, band interpolation and Boltzmann transport, 2 runs (8 atoms, 4 bands): 5 s (87 irreducible k-points) and 5 s (161 irreducible k-points) on 4 vCPUs (AMD EPYC).", "Together these used 6.9 vCPU-minutes."]}}